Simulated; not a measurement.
{"formula": "Ni5Pt6", "space_group": "P1", "property": "band gap", "method": {"name": "HSE06, without phonons or spin–orbit coupling", "program": "dft", "known_error": "In our tests HSE06 closed several narrow gaps, of up to 0.3 eV, and an optical one of 0.75 eV. A zero can also be false where the real crystal has a lower symmetry."}, "notes": ["The remaining notes are on the crystal's structure and ground state.", "r²SCAN can give a metal moments that are too large, or that the real one lacks, and can choose the wrong order."], "values": {"band_gap_eV": 0.0}, "structure": {"cell": {"a": 4.587, "b": 5.988, "c": 6.02, "alpha": 107.52, "beta": 104.83, "gamma": 97.57}, "sites": [["Ni", "1a", 0, 0, 0], ["Ni", "1a", 0.0936, 0.8238, 0.3613], ["Ni", "1a", 0.3593, 0.2673, 0.4498], ["Ni", "1a", 0.7317, 0.5494, 0.9075], ["Ni", "1a", 0.9136, 0.1846, 0.6322], ["Pt", "1a", 0.1878, 0.6267, 0.7243], ["Pt", "1a", 0.2649, 0.4516, 0.0836], ["Pt", "1a", 0.4604, 0.099, 0.8083], ["Pt", "1a", 0.5435, 0.9146, 0.1849], ["Pt", "1a", 0.6535, 0.74, 0.5504], ["Pt", "1a", 0.8241, 0.3625, 0.2752]], "relaxed_in": "r²SCAN", "starting_structure": "a calculated one from the Alexandria database"}, "ground_state": {"method": "r²SCAN", "program": "dft", "energy_above_hull_meV_per_atom": 48, "band_gap_eV": 0.0, "band_gap_with_spin_orbit_eV": 0.0, "magnetic_order": "ferromagnetic"}, "notes_on_the_results": {"notes": ["Neither spin has a gap at the Fermi level in HSE06."]}, "run_times": {"this_property": ["HSE06 single point with band energies (11 atoms, 96 k-points, bands at 11 k-points, spin-polarised): 28 min on 16 vCPUs (AMD EPYC).", "HSE06 single point, with its SCF unconverged, 2 runs (11 atoms, 96 k-points, spin-polarised): 4.0 to 4.1 min each on 16 vCPUs (AMD EPYC).", "Together these used 9.7 vCPU-hours."]}}